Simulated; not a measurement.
{"material": "amorphous ErPrO₃ on AlGaAs₂", "family": "amorphous insulators on silicon, germanium and other cubic channels", "design": {"channel": "AlGaAs2", "host": "Pr", "guest": "Er", "share": 0.5, "nitrogen": 0}, "what": "one periodic stack of amorphous ErPrO₃ and AlGaAs₂(001), with two interfaces", "formula": "Al24Er24Ga24Pr24As40O84", "method": "A stack is periodic, with two abrupt interfaces on AlGaAs₂(001), and has no native oxide, interlayer, hydrogen or fixed charge. Both of the channel's faces end in Al and Ga. The insulator has just enough extra anions to take the electrons of the faces' cut bonds. The channel is an unstrained, ordered cell of eight atoms, and not a random alloy. The insulator was melted and quenched between the faces by the learned potential PET-MAD, with every mass set to 25 u, under restraints that keep the channel whole, its back bonds free of anions, the anions apart and the film unpolarised. Then r²SCAN relaxed it for up to about eight steps at one k-point, with the channel's inner planes held, and lined up the two sides by the potentials at their atoms. The insulator's edges are medians over 6 cells of the glass alone, which PET-MAD quenched and r²SCAN relaxed. They are from PBE0 with 1/ε∞ of exact exchange, in one snapshot of PET-MAD's zero-point and 300 K vibrations. The channel's edges are HSE06's at r²SCAN's lattice, with the valence edge raised as spin–orbit coupling raises r²SCAN's. The code is our DFT code, but for the channel's lattice and spin–orbit shift and the glass's ε∞, which are VASP's.", "check_against_measurements": {"summary": "This method failed its check, against internal photoemission from one group on 12 channels and photoemission from seven groups on silicon. Between channels, a change in the insulator's conduction edge over the channel's valence edge was 0.68 eV off (root mean square), where 0.5 was allowed and predicting no change gives 0.70. A change of insulator was 0.69 eV off for electrons, against 0.64, and 0.87 for holes, against 0.92. Without silica, both were about twice as far off as predicting no change. Against internal photoemission, the conduction edges of insulators other than silica lay 0.5 eV too low on silicon, on average, and 0.5 eV too high on germanium. Barriers for holes were 0.7 eV too high on average, and Al₂O₃'s and HfO₂'s on silicon 0.9 to 2.3 eV too high. Nine of the alloy channels weren't compared, SiGe among them. The channel's gap, which the barrier for electrons subtracts, is unchecked, as are the density, the permittivity and the bonds.", "properties": {}}, "known_limit": "Where our DFT code holds a lanthanide's 4f shell in the core, it uses pslibrary's PAW files with an added f projector. That projector was set by agreement with VASP, so a repeat in VASP isn't wholly independent.", "caveats": ["The potential feels no long-range field, and it sets where the ions near the interface end up, and so the interface's dipole. Melting eight pairs again in r²SCAN moved their mean barriers by up to 0.7 eV, and the standard errors leave that out.", "A stack has a gap if r²SCAN gives it over 0.3 eV at its one k-point. The others are averaged in, and the mean is unsound if they are the majority.", "The learned potential treated Er as Y. DFT has Er with its 4f shell in the core, so the edges leave out any 4f levels.", "The learned potential treated Pr as La. DFT has Pr with its 4f shell in the core, so the edges leave out any 4f levels.", "By our own rule, a cell is partly crystallised if its cations' strongest Bragg peak is over half a perfect crystal's. Glassy ones have 0.15 to 0.4 of it, and some lie between.", "The hybrid's gaps of these glasses can miss those of real films by about 2 eV either way. Silica's is 9.9 eV against a measured 8.9 (Afanas'ev and Stesmans, 2000)."], "this_stack": {"electron_barrier_ev": 1.182, "hole_barrier_ev": 2.272, "r2scan_gap_at_one_k_point_ev": 2.092}, "mean_of_all_stacks": {"electron_barrier_ev": 1.055, "hole_barrier_ev": 2.4, "percent_with_a_gap": 100.0}, "partly_crystallised": false, "strongest_bragg_peak_of_the_cations": 0.4, "mean_atom_of_the_channel_faces": {"bonds_to_insulator_anions": 2.0, "bonds_to_insulator_cations": 0.0, "bonds_along_the_face": 0.0, "share_with_under_four_bonds": 0.0}, "largest_force_left_ev_angstrom": 0.136, "quench_ps": 14.1, "structure_from_learned_potential": {"lattice_angstrom": [[11.347, 0.0, 0.0], [0.0, 11.347, 0.0], [0.0, 0.0, 32.788]], "sites_fractional": [["Al", 0.0197, 0.0377, 0.4331], ["Ga", 0.2376, 0.2365, 0.4251], ["Al", 0.0013, 0.4744, 0.423], ["Ga", 0.2788, 0.7896, 0.4367], ["Al", 0.4973, 0.9776, 0.4395], ["Ga", 0.7733, 0.305, 0.4285], ["Al", 0.5516, 0.5256, 0.4399], ["Ga", 0.7538, 0.731, 0.4455], ["As", 0.1303, 0.3651, 0.3801], ["As", 0.3918, 0.1225, 0.3914], ["As", 0.1264, 0.8841, 0.3929], ["As", 0.3833, 0.6284, 0.3969], ["As", 0.6256, 0.3923, 0.3864], ["As", 0.8679, 0.1337, 0.3917], ["As", 0.6365, 0.8669, 0.3965], ["As", 0.8861, 0.6332, 0.3919], ["Al", 0.9948, 0.2446, 0.3434], ["Ga", 0.2537, 0.0021, 0.3471], ["Al", 0.0059, 0.7561, 0.3473], ["Ga", 0.2586, 0.5075, 0.3466], ["Al", 0.5035, 0.2533, 0.3458], ["Ga", 0.7475, 0.9966, 0.3486], ["Al", 0.5051, 0.7512, 0.3494], ["Ga", 0.7591, 0.5118, 0.3455], ["As", 0.1246, 0.125, 0.3028], ["As", 0.3754, 0.375, 0.3028], ["As", 0.1246, 0.625, 0.3028], ["As", 0.3754, 0.875, 0.3028], ["As", 0.6246, 0.125, 0.3028], ["As", 0.8754, 0.375, 0.3028], ["As", 0.6246, 0.625, 0.3028], ["As", 0.8754, 0.875, 0.3028], ["Al", 0.0, 0.0, 0.2596], ["Ga", 0.25, 0.25, 0.2596], ["Al", 0.0, 0.5, 0.2596], ["Ga", 0.25, 0.75, 0.2596], ["Al", 0.5, 0.0, 0.2596], ["Ga", 0.75, 0.25, 0.2596], ["Al", 0.5, 0.5, 0.2596], ["Ga", 0.75, 0.75, 0.2596], ["As", 0.1246, 0.375, 0.2163], ["As", 0.3754, 0.125, 0.2163], ["As", 0.1246, 0.875, 0.2163], ["As", 0.3754, 0.625, 0.2163], ["As", 0.6246, 0.375, 0.2163], ["As", 0.8754, 0.125, 0.2163], ["As", 0.6246, 0.875, 0.2163], ["As", 0.8754, 0.625, 0.2163], ["Al", 0.0, 0.25, 0.173], ["Ga", 0.25, 0.0, 0.173], ["Al", 0.0, 0.75, 0.173], ["Ga", 0.25, 0.5, 0.173], ["Al", 0.5, 0.25, 0.173], ["Ga", 0.75, 0.0, 0.173], ["Al", 0.5, 0.75, 0.173], ["Ga", 0.75, 0.5, 0.173], ["As", 0.1246, 0.125, 0.1298], ["As", 0.3754, 0.375, 0.1298], ["As", 0.1246, 0.625, 0.1298], ["As", 0.3754, 0.875, 0.1298], ["As", 0.6246, 0.125, 0.1298], ["As", 0.8754, 0.375, 0.1298], ["As", 0.6246, 0.625, 0.1298], ["As", 0.8754, 0.875, 0.1298], ["Al", 0.9976, 0.0007, 0.0862], ["Ga", 0.2488, 0.2529, 0.0873], ["Al", 0.9988, 0.5011, 0.0866], ["Ga", 0.249, 0.7504, 0.0859], ["Al", 0.4963, 0.0048, 0.0854], ["Ga", 0.7448, 0.254, 0.0857], ["Al", 0.4977, 0.5009, 0.0852], ["Ga", 0.745, 0.7537, 0.0866], ["As", 0.1225, 0.3748, 0.044], ["As", 0.3771, 0.1397, 0.0403], ["As", 0.1184, 0.8703, 0.0418], ["As", 0.3683, 0.6223, 0.0417], ["As", 0.6178, 0.3755, 0.0385], ["As", 0.8718, 0.1304, 0.044], ["As", 0.615, 0.8751, 0.0413], ["As", 0.869, 0.6237, 0.0437], ["Al", 0.0108, 0.2403, 0.0006], ["Ga", 0.2184, 0.0317, 0.0067], ["Al", 0.9642, 0.7651, 0.9994], ["Ga", 0.2567, 0.4797, 0.9988], ["Al", 0.4695, 0.2914, 0.9893], ["Ga", 0.7645, 0.9875, 0.0031], ["Al", 0.5051, 0.7271, 0.997], ["Ga", 0.7239, 0.5265, 0.9995], ["Er", 0.0661, 0.9042, 0.8306], ["O", 0.9623, 0.9942, 0.4801], ["Pr", 0.4882, 0.0037, 0.9543], ["O", 0.983, 0.4599, 0.8765], ["Er", 0.9597, 0.0422, 0.746], ["O", 0.211, 0.5783, 0.7346], ["O", 0.6952, 0.8058, 0.889], ["O", 0.8601, 0.3561, 0.6004], ["O", 0.1441, 0.7582, 0.7983], ["O", 0.1289, 0.1362, 0.452], ["O", 0.3096, 0.9829, 0.5456], ["Er", 0.7688, 0.0684, 0.673], ["O", 0.0426, 0.9801, 0.5659], ["Er", 0.0664, 0.9646, 0.6518], ["O", 0.8112, 0.6842, 0.7311], ["O", 0.1053, 0.5166, 0.4601], ["O", 0.9131, 0.7339, 0.6223], ["Pr", 0.7496, 0.2448, 0.9365], ["Pr", 0.0157, 0.5585, 0.6002], ["O", 0.8881, 0.2438, 0.797], ["O", 0.1031, 0.1299, 0.9827], ["Pr", 0.586, 0.9568, 0.753], ["O", 0.602, 0.7513, 0.7928], ["O", 0.1012, 0.1441, 0.6305], ["Pr", 0.8108, 0.7289, 0.8042], ["O", 0.3312, 0.2941, 0.6251], ["Er", 0.2722, 0.1112, 0.599], ["O", 0.6156, 0.0227, 0.8237], ["O", 0.3066, 0.2618, 0.7138], ["O", 0.0807, 0.7147, 0.5592], ["O", 0.2723, 0.9891, 0.9556], ["O", 0.2296, 0.2047, 0.8797], ["O", 0.2066, 0.4506, 0.8313], ["O", 0.6155, 0.6354, 0.9788], ["O", 0.1086, 0.0641, 0.7935], ["O", 0.4609, 0.0793, 0.6212], ["O", 0.1433, 0.193, 0.5485], ["O", 0.4834, 0.4456, 0.4782], ["O", 0.8901, 0.2247, 0.5246], ["Er", 0.3059, 0.5387, 0.4862], ["O", 0.2882, 0.3161, 0.4709], ["O", 0.405, 0.737, 0.6963], ["O", 0.7446, 0.2605, 0.8697], ["O", 0.3884, 0.9295, 0.7845], ["Pr", 0.1028, 0.2573, 0.8217], ["O", 0.5136, 0.4319, 0.6812], ["O", 0.2523, 0.9276, 0.6321], ["O", 0.7788, 0.4933, 0.9466], ["O", 0.8739, 0.8799, 0.9844], ["Pr", 0.5197, 0.851, 0.8507], ["O", 0.6885, 0.4275, 0.7788], ["O", 0.1145, 0.9048, 0.8976], ["O", 0.6925, 0.2679, 0.4771], ["Er", 0.147, 0.0324, 0.5138], ["O", 0.4628, 0.2217, 0.5398], ["O", 0.1312, 0.0467, 0.7091], ["O", 0.9516, 0.7542, 0.8573], ["O", 0.9004, 0.3865, 0.4502], ["Er", 0.6593, 0.6285, 0.9102], ["O", 0.0936, 0.3584, 0.7531], ["Pr", 0.3249, 0.5389, 0.6746], ["Pr", 0.1122, 0.2722, 0.6857], ["O", 0.6679, 0.6243, 0.6496], ["Pr", 0.8828, 0.8689, 0.565], ["Er", 0.4856, 0.2512, 0.477], ["Er", 0.9581, 0.1701, 0.5853], ["Er", 0.5469, 0.6434, 0.5936], ["O", 0.4499, 0.3809, 0.8449], ["O", 0.4131, 0.6259, 0.5352], ["O", 0.873, 0.0258, 0.6192], ["Er", 0.7795, 0.2862, 0.7374], ["Pr", 0.3044, 0.4043, 0.7699], ["O", 0.7163, 0.0409, 0.9523], ["Pr", 0.526, 0.0173, 0.5542], ["Pr", 0.3255, 0.7346, 0.7621], ["O", 0.9462, 0.5071, 0.5336], ["O", 0.5675, 0.0601, 0.4772], ["O", 0.8112, 0.445, 0.699], ["Pr", 0.0815, 0.3406, 0.5039], ["O", 0.2221, 0.7273, 0.486], ["O", 0.2305, 0.659, 0.8823], ["O", 0.4351, 0.7972, 0.9571], ["Er", 0.4407, 0.905, 0.6562], ["Er", 0.4614, 0.2264, 0.6724], ["O", 0.0018, 0.7063, 0.952], ["O", 0.8325, 0.7688, 0.4931], ["Pr", 0.291, 0.7704, 0.5614], ["Er", 0.9833, 0.499, 0.9393], ["Er", 0.1322, 0.0856, 0.9168], ["O", 0.888, 0.9367, 0.801], ["O", 0.9121, 0.9237, 0.6952], ["Er", 0.784, 0.0896, 0.4908], ["O", 0.4935, 0.6161, 0.878], ["O", 0.4944, 0.8314, 0.593], ["Er", 0.5573, 0.5224, 0.8213], ["O", 0.6151, 0.4578, 0.5808], ["O", 0.3711, 0.5973, 0.6126], ["Pr", 0.6254, 0.5683, 0.722], ["O", 0.7274, 0.5635, 0.8521], ["O", 0.6502, 0.9095, 0.6798], ["O", 0.7332, 0.0033, 0.5444], ["O", 0.9189, 0.189, 0.7018], ["Pr", 0.2174, 0.7705, 0.9375], ["O", 0.2144, 0.4624, 0.539], ["O", 0.9383, 0.5529, 0.796], ["O", 0.4443, 0.002, 0.8897], ["Pr", 0.8819, 0.8775, 0.9108], ["Er", 0.7956, 0.0995, 0.8305], ["Pr", 0.0169, 0.6739, 0.4946], ["O", 0.9404, 0.0652, 0.8808], ["Er", 0.7106, 0.4097, 0.6418], ["Pr", 0.0026, 0.5389, 0.729], ["O", 0.7426, 0.0899, 0.746], ["Er", 0.8335, 0.4146, 0.8329], ["O", 0.4438, 0.0479, 0.7086], ["O", 0.1789, 0.5318, 0.9531], ["Pr", 0.3234, 0.4816, 0.8927], ["Pr", 0.7723, 0.4003, 0.5318], ["Pr", 0.4281, 0.1786, 0.8522], ["O", 0.5363, 0.2167, 0.9496], ["Er", 0.2841, 0.0755, 0.7502], ["O", 0.3096, 0.2096, 0.7979], ["O", 0.3709, 0.3941, 0.9711], ["O", 0.4478, 0.5573, 0.7673], ["O", 0.6669, 0.237, 0.6736], ["Er", 0.0846, 0.6074, 0.8389], ["O", 0.661, 0.6086, 0.4604], ["O", 0.1062, 0.4826, 0.6603], ["O", 0.3796, 0.8985, 0.4572], ["Er", 0.7937, 0.7736, 0.6733], ["O", 0.9462, 0.3118, 0.9599], ["Pr", 0.3928, 0.401, 0.57]]}, "structure_after_r2scan": {"lattice_angstrom": [[11.347, 0.0, 0.0], [0.0, 11.347, 0.0], [0.0, 0.0, 32.788]], "sites_fractional": [["Al", 0.009, 0.0364, 0.4351], ["Ga", 0.2381, 0.22, 0.4258], ["Al", 0.0071, 0.4781, 0.4251], ["Ga", 0.2736, 0.7954, 0.4389], ["Al", 0.4972, 0.9809, 0.4385], ["Ga", 0.7771, 0.3083, 0.4296], ["Al", 0.5478, 0.5263, 0.4407], ["Ga", 0.7624, 0.7223, 0.4476], ["As", 0.1335, 0.3615, 0.3827], ["As", 0.3918, 0.1173, 0.3891], ["As", 0.1218, 0.8856, 0.394], ["As", 0.3809, 0.6325, 0.3981], ["As", 0.625, 0.392, 0.3875], ["As", 0.8658, 0.1358, 0.3917], ["As", 0.6409, 0.865, 0.3981], ["As", 0.8873, 0.6301, 0.3921], ["Al", 0.9961, 0.2461, 0.3445], ["Ga", 0.2513, 1.0, 0.347], ["Al", 0.0056, 0.7558, 0.3477], ["Ga", 0.2588, 0.5064, 0.3482], ["Al", 0.5039, 0.2536, 0.3461], ["Ga", 0.747, 0.9963, 0.3492], ["Al", 0.5059, 0.7528, 0.3507], ["Ga", 0.758, 0.5108, 0.346], ["As", 0.1246, 0.125, 0.3028], ["As", 0.3754, 0.375, 0.3028], ["As", 0.1246, 0.625, 0.3028], ["As", 0.3754, 0.875, 0.3028], ["As", 0.6246, 0.125, 0.3028], ["As", 0.8754, 0.375, 0.3028], ["As", 0.6246, 0.625, 0.3028], ["As", 0.8754, 0.875, 0.3028], ["Al", 0.0, 0.0, 0.2596], ["Ga", 0.25, 0.25, 0.2596], ["Al", 0.0, 0.5, 0.2596], ["Ga", 0.25, 0.75, 0.2596], ["Al", 0.5, 0.0, 0.2596], ["Ga", 0.75, 0.25, 0.2596], ["Al", 0.5, 0.5, 0.2596], ["Ga", 0.75, 0.75, 0.2596], ["As", 0.1246, 0.375, 0.2163], ["As", 0.3754, 0.125, 0.2163], ["As", 0.1246, 0.875, 0.2163], ["As", 0.3754, 0.625, 0.2163], ["As", 0.6246, 0.375, 0.2163], ["As", 0.8754, 0.125, 0.2163], ["As", 0.6246, 0.875, 0.2163], ["As", 0.8754, 0.625, 0.2163], ["Al", 0.0, 0.25, 0.173], ["Ga", 0.25, 0.0, 0.173], ["Al", 0.0, 0.75, 0.173], ["Ga", 0.25, 0.5, 0.173], ["Al", 0.5, 0.25, 0.173], ["Ga", 0.75, 0.0, 0.173], ["Al", 0.5, 0.75, 0.173], ["Ga", 0.75, 0.5, 0.173], ["As", 0.1246, 0.125, 0.1298], ["As", 0.3754, 0.375, 0.1298], ["As", 0.1246, 0.625, 0.1298], ["As", 0.3754, 0.875, 0.1298], ["As", 0.6246, 0.125, 0.1298], ["As", 0.8754, 0.375, 0.1298], ["As", 0.6246, 0.625, 0.1298], ["As", 0.8754, 0.875, 0.1298], ["Al", 0.9965, 0.0004, 0.0859], ["Ga", 0.2492, 0.252, 0.0863], ["Al", 0.0002, 0.499, 0.0857], ["Ga", 0.2504, 0.7477, 0.0855], ["Al", 0.4974, 0.0026, 0.0847], ["Ga", 0.7457, 0.2528, 0.0846], ["Al", 0.4983, 0.4999, 0.0842], ["Ga", 0.7464, 0.7509, 0.0864], ["As", 0.1199, 0.3694, 0.0417], ["As", 0.3791, 0.1372, 0.0395], ["As", 0.1175, 0.8677, 0.0426], ["As", 0.3648, 0.6157, 0.04], ["As", 0.6207, 0.3765, 0.0381], ["As", 0.8685, 0.1236, 0.0418], ["As", 0.6114, 0.8659, 0.041], ["As", 0.8703, 0.6227, 0.0433], ["Al", 0.0077, 0.2324, 0.9978], ["Ga", 0.2186, 0.0261, 0.0073], ["Al", 0.9704, 0.7598, 0.9984], ["Ga", 0.2595, 0.4674, 0.9952], ["Al", 0.481, 0.2846, 0.988], ["Ga", 0.7627, 0.972, 0.002], ["Al", 0.5013, 0.7188, 0.9946], ["Ga", 0.7268, 0.5269, 0.9974], ["Er", 0.0611, 0.8855, 0.8271], ["O", 0.9464, 0.0003, 0.4822], ["Pr", 0.4906, 0.9961, 0.9534], ["O", 0.9781, 0.4517, 0.8751], ["Er", 0.9493, 0.0274, 0.7442], ["O", 0.2264, 0.5679, 0.7302], ["O", 0.6908, 0.7902, 0.885], ["O", 0.8518, 0.3572, 0.6031], ["O", 0.1336, 0.7407, 0.7939], ["O", 0.1225, 0.1286, 0.4535], ["O", 0.3036, 0.9937, 0.5461], ["Er", 0.7671, 0.0642, 0.6718], ["O", 0.0541, 0.9432, 0.5665], ["Er", 0.0602, 0.9697, 0.648], ["O", 0.8074, 0.6814, 0.7305], ["O", 0.111, 0.5236, 0.4617], ["O", 0.8771, 0.7299, 0.617], ["Pr", 0.7629, 0.2047, 0.9266], ["Pr", 0.986, 0.551, 0.6057], ["O", 0.8868, 0.2358, 0.7952], ["O", 0.1072, 0.1262, 0.9807], ["Pr", 0.5703, 0.9442, 0.7486], ["O", 0.5999, 0.7682, 0.7889], ["O", 0.0974, 0.1464, 0.6294], ["Pr", 0.8037, 0.7201, 0.8046], ["O", 0.3315, 0.3015, 0.6227], ["Er", 0.2663, 0.1205, 0.5984], ["O", 0.5973, 0.0277, 0.8208], ["O", 0.3034, 0.2939, 0.7066], ["O", 0.0982, 0.6819, 0.5694], ["O", 0.2732, 0.9769, 0.9563], ["O", 0.2255, 0.1951, 0.8754], ["O", 0.1964, 0.4414, 0.829], ["O", 0.6134, 0.6298, 0.9762], ["O", 0.0983, 0.0452, 0.791], ["O", 0.4525, 0.0871, 0.6212], ["O", 0.1256, 0.1848, 0.5499], ["O", 0.473, 0.4503, 0.4787], ["O", 0.8761, 0.2197, 0.5283], ["Er", 0.3108, 0.5606, 0.4907], ["O", 0.292, 0.2868, 0.4725], ["O", 0.4216, 0.8002, 0.7097], ["O", 0.7285, 0.2629, 0.8618], ["O", 0.3739, 0.9269, 0.7903], ["Pr", 0.0974, 0.2463, 0.8174], ["O", 0.5187, 0.4202, 0.6808], ["O", 0.2484, 0.933, 0.6312], ["O", 0.7884, 0.5058, 0.945], ["O", 0.8779, 0.8714, 0.9823], ["Pr", 0.5217, 0.8531, 0.8489], ["O", 0.6887, 0.4105, 0.7782], ["O", 0.1006, 0.9122, 0.894], ["O", 0.6914, 0.2752, 0.4774], ["Er", 0.1358, 0.0269, 0.5162], ["O", 0.476, 0.2276, 0.5404], ["O", 0.1223, 0.0428, 0.7072], ["O", 0.9517, 0.7449, 0.8562], ["O", 0.9066, 0.3869, 0.4515], ["Er", 0.6569, 0.6146, 0.9078], ["O", 0.0869, 0.3575, 0.7535], ["Pr", 0.3069, 0.4844, 0.6691], ["Pr", 0.1009, 0.2607, 0.6891], ["O", 0.6577, 0.6217, 0.6539], ["Pr", 0.8689, 0.8745, 0.5636], ["Er", 0.4844, 0.2538, 0.4779], ["Er", 0.9491, 0.1901, 0.5881], ["Er", 0.5431, 0.6501, 0.5981], ["O", 0.4341, 0.3524, 0.8378], ["O", 0.4105, 0.6338, 0.5398], ["O", 0.8737, 0.037, 0.6166], ["Er", 0.7763, 0.2764, 0.7358], ["Pr", 0.3059, 0.399, 0.7702], ["O", 0.7081, 0.0095, 0.9501], ["Pr", 0.5151, 0.0221, 0.5542], ["Pr", 0.3333, 0.7202, 0.764], ["O", 0.9529, 0.4907, 0.5366], ["O", 0.563, 0.0669, 0.4763], ["O", 0.8011, 0.4368, 0.699], ["Pr", 0.0935, 0.336, 0.5026], ["O", 0.2182, 0.7422, 0.4902], ["O", 0.2309, 0.6511, 0.8776], ["O", 0.4293, 0.7878, 0.9549], ["Er", 0.4339, 0.9182, 0.6564], ["Er", 0.4598, 0.2251, 0.6719], ["O", 0.0164, 0.6964, 0.9528], ["O", 0.8433, 0.7569, 0.4956], ["Pr", 0.2807, 0.7841, 0.5681], ["Er", 0.9818, 0.4874, 0.9375], ["Er", 0.1576, 0.0756, 0.9182], ["O", 0.8822, 0.9276, 0.8011], ["O", 0.9075, 0.9189, 0.6908], ["Er", 0.7737, 0.0957, 0.4925], ["O", 0.4931, 0.5709, 0.8798], ["O", 0.484, 0.8355, 0.5963], ["Er", 0.5585, 0.4823, 0.8234], ["O", 0.6176, 0.4679, 0.5811], ["O", 0.3815, 0.5899, 0.6177], ["Pr", 0.6297, 0.5564, 0.7247], ["O", 0.7237, 0.5542, 0.849], ["O", 0.6474, 0.9124, 0.6774], ["O", 0.7183, 0.9985, 0.5429], ["O", 0.9121, 0.1782, 0.7018], ["Pr", 0.2137, 0.7603, 0.9334], ["O", 0.2313, 0.451, 0.5346], ["O", 0.9331, 0.5465, 0.7958], ["O", 0.434, 0.9973, 0.8892], ["Pr", 0.8708, 0.8738, 0.9091], ["Er", 0.7784, 0.097, 0.8248], ["Pr", 0.0254, 0.6625, 0.5045], ["O", 0.8702, 0.065, 0.8838], ["Er", 0.6966, 0.408, 0.644], ["Pr", 0.0118, 0.5385, 0.7311], ["O", 0.7412, 0.0791, 0.7454], ["Er", 0.8329, 0.407, 0.8306], ["O", 0.4302, 0.0605, 0.7094], ["O", 0.1816, 0.5144, 0.9485], ["Pr", 0.3157, 0.4619, 0.8893], ["Pr", 0.7708, 0.3988, 0.5333], ["Pr", 0.4162, 0.1506, 0.8419], ["O", 0.5543, 0.2038, 0.9514], ["Er", 0.2704, 0.0463, 0.7508], ["O", 0.2895, 0.1959, 0.7887], ["O", 0.3759, 0.3807, 0.9688], ["O", 0.4576, 0.549, 0.7727], ["O", 0.6644, 0.2285, 0.6728], ["Er", 0.0776, 0.597, 0.8386], ["O", 0.6617, 0.6043, 0.4612], ["O", 0.0883, 0.4652, 0.6618], ["O", 0.3817, 0.8999, 0.4564], ["Er", 0.781, 0.7704, 0.6733], ["O", 0.9414, 0.3018, 0.9566], ["Pr", 0.4078, 0.4096, 0.5681]]}, "definitions": "The barrier for holes is the channel's valence edge less the insulator's, and that for electrons is the insulator's conduction edge less the channel's. By our own rule, the glass's valence edge passes over one filled level for every 20 anions, which in oxides usually puts it 0.2 to 0.7 eV under the highest, and with nitrogen can put it further. Its conduction edge passes over up to as many empty levels that are spread over fewer than ten atoms.", "run_times": ["r²SCAN and HSE06 on the channel's crystal in our DFT code (8 atoms): 41 s on 16 vCPUs (AMD EPYC).", "melt, quench and vibrations of the glass with PET-MAD, 6 runs (95 atoms): 761 to 2,011 s each on 4 vCPUs (AMD EPYC, Intel Xeon).", "r²SCAN relaxation of the glass in our DFT code, 6 runs (95 atoms): 134 to 705 s each on 16 vCPUs (AMD EPYC, Intel Xeon).", "levels of the glass in our DFT code, once with HSE06 and twice with dielectric-dependent PBE0, 6 runs (95 atoms): 256 to 646 s each on 16 vCPUs (AMD EPYC, Intel Xeon).", "melt and quench of the insulator on the channel with PET-MAD, 10 runs (220 atoms): 600 to 1,286 s each on 16 vCPUs (AMD EPYC, Intel Xeon).", "r²SCAN relaxation of the stack in our DFT code, 10 runs (220 atoms): 329 to 765 s each on 16 vCPUs (AMD EPYC, Intel Xeon)."]}